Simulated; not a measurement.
{"series": "A free film of a compound in the phase polar orthorhombic (Pca2₁) with (001) faces, 6 layers of cations thick, at +1.5% biaxial strain, with 1 × (OH⁻ added on the polarisation's positive face and H⁺ added on its negative one) in the cell", "what_changes": "the compound", "about": "These values are gathered from the members' own records, and the series may have further members that aren't given here. A pair of members is compared in the methods that have both. The methods disagree on it if two put it in opposite orders, each by more than any stated margin, and it's otherwise too close to tell if one is within that margin. Signs are counted likewise. A percentage is null where the mean size is within the margin. Agreement between methods doesn't show that they're right.", "quantities": [{"quantity": "the mean surface energy of its two faces, against free H2O at 0 K, in J/m²", "methods_and_checks": ["Single points, in VASP unless another code is named, on r²SCAN+rVV10 structures that the learned potential PET-MAD searched, at 0 K with static nuclei. One-shot HSE06 is HSE06's energy and levels on r²SCAN+rVV10's orbitals, without self-consistency. It hasn't been checked against measurements. A search with twice the effort, from another seed, found a lower form, by over 0.02 J/m², in 3 of 34 films with an ending or moved ions that keep their phase. The largest gain was 0.09 J/m², or 8% of their mean surface energy. The records give the forms so found, but a film with no such start may have missed as much."], "members": [{"member": "HfO2", "r²SCAN+rVV10": 1.537, "r²SCAN": 1.345, "PBEsol": 1.246, "LDA": 1.34, "one-shot HSE06": 1.265, "HSE06": 1.261}, {"member": "ZrO2", "r²SCAN+rVV10": 1.393, "r²SCAN": 1.218, "PBEsol": 1.135, "LDA": 1.234, "one-shot HSE06": 1.164, "HSE06": 1.162}, {"member": "Hf0.5Zr0.5O2", "r²SCAN+rVV10": 1.446, "r²SCAN": 1.263, "PBEsol": 1.175, "LDA": 1.272, "one-shot HSE06": 1.198, "HSE06": 1.194}], "agreement": {"margin": 0.02, "all methods": {"on_each_member's_sign": {"agree": 3, "disagree": 0}, "on_each_pair's_order": {"agree": 3, "disagree": 0}}, "r²SCAN against r²SCAN+rVV10": {"on_each_member's_sign": {"agree": 3, "disagree": 0}, "on_each_pair's_order": {"agree": 3, "disagree": 0}, "mean_difference": -0.183, "mean_absolute_difference_as_percent_of_the_mean_size": 12.6, "mean_absolute_difference_in_changes_between_members_as_percent_of_their_mean_size": 11.8}, "PBEsol against r²SCAN+rVV10": {"on_each_member's_sign": {"agree": 3, "disagree": 0}, "on_each_pair's_order": {"agree": 3, "disagree": 0}, "mean_difference": -0.273, "mean_absolute_difference_as_percent_of_the_mean_size": 18.7, "mean_absolute_difference_in_changes_between_members_as_percent_of_their_mean_size": 22.9}, "LDA against r²SCAN+rVV10": {"on_each_member's_sign": {"agree": 3, "disagree": 0}, "on_each_pair's_order": {"agree": 3, "disagree": 0}, "mean_difference": -0.177, "mean_absolute_difference_as_percent_of_the_mean_size": 12.1, "mean_absolute_difference_in_changes_between_members_as_percent_of_their_mean_size": 26.4}, "one-shot HSE06 against r²SCAN+rVV10": {"on_each_member's_sign": {"agree": 3, "disagree": 0}, "on_each_pair's_order": {"agree": 3, "disagree": 0}, "mean_difference": -0.25, "mean_absolute_difference_as_percent_of_the_mean_size": 17.1, "mean_absolute_difference_in_changes_between_members_as_percent_of_their_mean_size": 29.9}, "HSE06 against r²SCAN+rVV10": {"on_each_member's_sign": {"agree": 3, "disagree": 0}, "on_each_pair's_order": {"agree": 3, "disagree": 0}, "mean_difference": -0.253, "mean_absolute_difference_as_percent_of_the_mean_size": 17.3, "mean_absolute_difference_in_changes_between_members_as_percent_of_their_mean_size": 31.2}}}, {"quantity": "the film's energy over the compound's usual crystal, against free H2O at 0 K, in meV per cation", "methods_and_checks": ["Single points, in VASP unless another code is named, on r²SCAN+rVV10 structures that the learned potential PET-MAD searched, at 0 K with static nuclei. One-shot HSE06 is HSE06's energy and levels on r²SCAN+rVV10's orbitals, without self-consistency. It hasn't been checked against measurements. A search with twice the effort, from another seed, found a lower form, by over 0.02 J/m², in 3 of 34 films with an ending or moved ions that keep their phase. The largest gain was 0.09 J/m², or 8% of their mean surface energy. The records give the forms so found, but a film with no such start may have missed as much."], "members": [{"member": "HfO2", "r²SCAN+rVV10": 498.9, "r²SCAN": 454.7, "PBEsol": 430.6, "LDA": 468.6, "one-shot HSE06": 447.0, "HSE06": 446.4}, {"member": "ZrO2", "r²SCAN+rVV10": 453.7, "r²SCAN": 412.0, "PBEsol": 403.3, "LDA": 440.1, "one-shot HSE06": 419.5, "HSE06": 419.0}, {"member": "Hf0.5Zr0.5O2", "r²SCAN+rVV10": 470.9, "r²SCAN": 427.9, "PBEsol": 412.6, "LDA": 449.9, "one-shot HSE06": 428.3, "HSE06": 427.6}], "agreement": {"margin": 3.0, "all methods": {"on_each_member's_sign": {"agree": 3, "disagree": 0}, "on_each_pair's_order": {"agree": 3, "disagree": 0}}, "r²SCAN against r²SCAN+rVV10": {"on_each_member's_sign": {"agree": 3, "disagree": 0}, "on_each_pair's_order": {"agree": 3, "disagree": 0}, "mean_difference": -43.0, "mean_absolute_difference_as_percent_of_the_mean_size": 9.1, "mean_absolute_difference_in_changes_between_members_as_percent_of_their_mean_size": 5.5}, "PBEsol against r²SCAN+rVV10": {"on_each_member's_sign": {"agree": 3, "disagree": 0}, "on_each_pair's_order": {"agree": 3, "disagree": 0}, "mean_difference": -59.0, "mean_absolute_difference_as_percent_of_the_mean_size": 12.4, "mean_absolute_difference_in_changes_between_members_as_percent_of_their_mean_size": 39.6}, "LDA against r²SCAN+rVV10": {"on_each_member's_sign": {"agree": 3, "disagree": 0}, "on_each_pair's_order": {"agree": 3, "disagree": 0}, "mean_difference": -21.6, "mean_absolute_difference_as_percent_of_the_mean_size": 4.6, "mean_absolute_difference_in_changes_between_members_as_percent_of_their_mean_size": 36.9}, "one-shot HSE06 against r²SCAN+rVV10": {"on_each_member's_sign": {"agree": 3, "disagree": 0}, "on_each_pair's_order": {"agree": 3, "disagree": 0}, "mean_difference": -42.9, "mean_absolute_difference_as_percent_of_the_mean_size": 9.0, "mean_absolute_difference_in_changes_between_members_as_percent_of_their_mean_size": 39.2}, "HSE06 against r²SCAN+rVV10": {"on_each_member's_sign": {"agree": 3, "disagree": 0}, "on_each_pair's_order": {"agree": 3, "disagree": 0}, "mean_difference": -43.5, "mean_absolute_difference_as_percent_of_the_mean_size": 9.2, "mean_absolute_difference_in_changes_between_members_as_percent_of_their_mean_size": 39.4}}}, {"quantity": "the film's gap, in eV", "methods_and_checks": ["Single points, in VASP unless another code is named, on r²SCAN+rVV10 structures that the learned potential PET-MAD searched, at 0 K with static nuclei. One-shot HSE06 is HSE06's energy and levels on r²SCAN+rVV10's orbitals, without self-consistency. The crystals' ionisation energies in HSE06, one-shot or self-consistent, against 9 from photoemission on oxides and GaN: 7% off on average (our mark is 10%), and 3 are too large in size; the changes between them are 71% off (mark 50%), and 24 of 27 go the right way. This missed our marks. A search with twice the effort, from another seed, found a lower form, by over 0.02 J/m², in 3 of 34 films with an ending or moved ions that keep their phase. The largest gain was 0.09 J/m², or 8% of their mean surface energy. The records give the forms so found, but a film with no such start may have missed as much. With hydrogen on the faces, the levels depend on which of several nearly tied arrangements is lowest. In 33 of our first 94 watered films with several forms, those within 0.1 eV of each other differed by over 0.5 eV in the vacuum's step, and by up to 1.9 eV, or 30% of an ionisation energy. One-shot gaps are wider than self-consistent ones by 10% in TiO2, 32% in CeO2, and within 5% of them in our other compounds that had both."], "members": [{"member": "HfO2", "r²SCAN+rVV10": 4.0, "one-shot HSE06": 5.15, "HSE06": 5.03}, {"member": "ZrO2", "r²SCAN+rVV10": 3.88, "one-shot HSE06": 5.12, "HSE06": 5.08}, {"member": "Hf0.5Zr0.5O2", "r²SCAN+rVV10": 4.03, "one-shot HSE06": 5.2, "HSE06": 5.09}], "agreement": {"margin": 0.05, "all methods": {"on_each_member's_sign": {"agree": 3, "disagree": 0}, "on_each_pair's_order": {"agree": 0, "disagree": 0, "too_close_to_tell": 3}}, "one-shot HSE06 against r²SCAN+rVV10": {"on_each_member's_sign": {"agree": 3, "disagree": 0}, "on_each_pair's_order": {"agree": 1, "disagree": 0, "too_close_to_tell": 2}, "mean_difference": 1.19, "mean_absolute_difference_as_percent_of_the_mean_size": 29.9, "mean_absolute_difference_in_changes_between_members_as_percent_of_their_mean_size": 60.0}, "HSE06 against r²SCAN+rVV10": {"on_each_member's_sign": {"agree": 3, "disagree": 0}, "on_each_pair's_order": {"agree": 0, "disagree": 0, "too_close_to_tell": 3}, "mean_difference": 1.1, "mean_absolute_difference_as_percent_of_the_mean_size": 27.6, "mean_absolute_difference_in_changes_between_members_as_percent_of_their_mean_size": 113.3}}}, {"quantity": "the crystal's ionisation energy through the film's faces, as their mean, in eV", "methods_and_checks": ["Single points, in VASP unless another code is named, on r²SCAN+rVV10 structures that the learned potential PET-MAD searched, at 0 K with static nuclei. One-shot HSE06 is HSE06's energy and levels on r²SCAN+rVV10's orbitals, without self-consistency. The crystals' ionisation energies in HSE06, one-shot or self-consistent, against 9 from photoemission on oxides and GaN: 7% off on average (our mark is 10%), and 3 are too large in size; the changes between them are 71% off (mark 50%), and 24 of 27 go the right way. This missed our marks. A search with twice the effort, from another seed, found a lower form, by over 0.02 J/m², in 3 of 34 films with an ending or moved ions that keep their phase. The largest gain was 0.09 J/m², or 8% of their mean surface energy. The records give the forms so found, but a film with no such start may have missed as much. With hydrogen on the faces, the levels depend on which of several nearly tied arrangements is lowest. In 33 of our first 94 watered films with several forms, those within 0.1 eV of each other differed by over 0.5 eV in the vacuum's step, and by up to 1.9 eV, or 30% of an ionisation energy. One-shot gaps are wider than self-consistent ones by 10% in TiO2, 32% in CeO2, and within 5% of them in our other compounds that had both."], "members": [{"member": "HfO2", "r²SCAN+rVV10": 6.78, "one-shot HSE06": 7.53, "HSE06": 7.49}, {"member": "ZrO2", "r²SCAN+rVV10": 6.71, "one-shot HSE06": 7.45, "HSE06": 7.4}, {"member": "Hf0.5Zr0.5O2", "r²SCAN+rVV10": 6.72, "one-shot HSE06": 7.46, "HSE06": 7.41}], "agreement": {"margin": 0.05, "all methods": {"on_each_member's_sign": {"agree": 3, "disagree": 0}, "on_each_pair's_order": {"agree": 2, "disagree": 0, "too_close_to_tell": 1}}, "one-shot HSE06 against r²SCAN+rVV10": {"on_each_member's_sign": {"agree": 3, "disagree": 0}, "on_each_pair's_order": {"agree": 2, "disagree": 0, "too_close_to_tell": 1}, "mean_difference": 0.743, "mean_absolute_difference_as_percent_of_the_mean_size": 11.0, "mean_absolute_difference_in_changes_between_members_as_percent_of_their_mean_size": null}, "HSE06 against r²SCAN+rVV10": {"on_each_member's_sign": {"agree": 3, "disagree": 0}, "on_each_pair's_order": {"agree": 2, "disagree": 0, "too_close_to_tell": 1}, "mean_difference": 0.697, "mean_absolute_difference_as_percent_of_the_mean_size": 10.3, "mean_absolute_difference_in_changes_between_members_as_percent_of_their_mean_size": null}}}, {"quantity": "the mean surface stress, in N/m", "methods_and_checks": ["Single points, in VASP unless another code is named, on r²SCAN+rVV10 structures that the learned potential PET-MAD searched, at 0 K with static nuclei. One-shot HSE06 is HSE06's energy and levels on r²SCAN+rVV10's orbitals, without self-consistency. It hasn't been checked against measurements. A search with twice the effort, from another seed, found a lower form, by over 0.02 J/m², in 3 of 34 films with an ending or moved ions that keep their phase. The largest gain was 0.09 J/m², or 8% of their mean surface energy. The records give the forms so found, but a film with no such start may have missed as much."], "members": [{"member": "HfO2", "r²SCAN+rVV10": 0.45}, {"member": "ZrO2", "r²SCAN+rVV10": 0.63}, {"member": "Hf0.5Zr0.5O2", "r²SCAN+rVV10": 0.48}]}, {"quantity": "the vacuum's level beside the polarisation's negative face, over that beside its positive one, in eV", "methods_and_checks": ["Single points, in VASP unless another code is named, on r²SCAN+rVV10 structures that the learned potential PET-MAD searched, at 0 K with static nuclei. One-shot HSE06 is HSE06's energy and levels on r²SCAN+rVV10's orbitals, without self-consistency. It hasn't been checked against measurements. A search with twice the effort, from another seed, found a lower form, by over 0.02 J/m², in 3 of 34 films with an ending or moved ions that keep their phase. The largest gain was 0.09 J/m², or 8% of their mean surface energy. The records give the forms so found, but a film with no such start may have missed as much. With hydrogen on the faces, the levels depend on which of several nearly tied arrangements is lowest. In 33 of our first 94 watered films with several forms, those within 0.1 eV of each other differed by over 0.5 eV in the vacuum's step, and by up to 1.9 eV, or 30% of an ionisation energy."], "members": [{"member": "HfO2", "r²SCAN+rVV10": -0.28, "r²SCAN": -0.29, "PBEsol": -0.3, "LDA": -0.31}, {"member": "ZrO2", "r²SCAN+rVV10": -0.2, "r²SCAN": -0.21, "PBEsol": -0.23, "LDA": -0.23}, {"member": "Hf0.5Zr0.5O2", "r²SCAN+rVV10": -0.34, "r²SCAN": -0.34, "PBEsol": -0.36, "LDA": -0.37}], "agreement": {"margin": 0.05, "all methods": {"on_each_member's_sign": {"agree": 3, "disagree": 0}, "on_each_pair's_order": {"agree": 2, "disagree": 0, "too_close_to_tell": 1}}, "r²SCAN against r²SCAN+rVV10": {"on_each_member's_sign": {"agree": 3, "disagree": 0}, "on_each_pair's_order": {"agree": 2, "disagree": 0, "too_close_to_tell": 1}, "mean_difference": -0.00667, "mean_absolute_difference_as_percent_of_the_mean_size": 2.4, "mean_absolute_difference_in_changes_between_members_as_percent_of_their_mean_size": 7.1}, "PBEsol against r²SCAN+rVV10": {"on_each_member's_sign": {"agree": 3, "disagree": 0}, "on_each_pair's_order": {"agree": 3, "disagree": 0}, "mean_difference": -0.0233, "mean_absolute_difference_as_percent_of_the_mean_size": 8.5, "mean_absolute_difference_in_changes_between_members_as_percent_of_their_mean_size": 7.1}, "LDA against r²SCAN+rVV10": {"on_each_member's_sign": {"agree": 3, "disagree": 0}, "on_each_pair's_order": {"agree": 3, "disagree": 0}, "mean_difference": -0.03, "mean_absolute_difference_as_percent_of_the_mean_size": 11.0, "mean_absolute_difference_in_changes_between_members_as_percent_of_their_mean_size": 0.0}}}, {"quantity": "the polar shift in the film's middle, as a percentage of the crystal's", "methods_and_checks": ["Single points, in VASP unless another code is named, on r²SCAN+rVV10 structures that the learned potential PET-MAD searched, at 0 K with static nuclei. One-shot HSE06 is HSE06's energy and levels on r²SCAN+rVV10's orbitals, without self-consistency. It hasn't been checked against measurements. A search with twice the effort, from another seed, found a lower form, by over 0.02 J/m², in 3 of 34 films with an ending or moved ions that keep their phase. The largest gain was 0.09 J/m², or 8% of their mean surface energy. The records give the forms so found, but a film with no such start may have missed as much. With hydrogen on the faces, the levels depend on which of several nearly tied arrangements is lowest. In 33 of our first 94 watered films with several forms, those within 0.1 eV of each other differed by over 0.5 eV in the vacuum's step, and by up to 1.9 eV, or 30% of an ionisation energy."], "members": [{"member": "HfO2", "r²SCAN+rVV10": 116.0}, {"member": "ZrO2", "r²SCAN+rVV10": 119.0}, {"member": "Hf0.5Zr0.5O2", "r²SCAN+rVV10": 117.0}]}]}